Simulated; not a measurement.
{"material": "amorphous SiO₂/largely crystalline HfO₂ with an oxide layer of 50% Al and 50% Tc", "family": "dipole layers between amorphous silica and largely crystalline hafnia", "design": {"dopant": "Tc", "codopant": "Al", "share": 50}, "added_cations_1e14_per_cm2": {"Al": 3.63, "Tc": 3.63}, "method": "Learned potentials made this structure. NEP89 quenched the two films, and PET-MAD relaxed them, and then, with every mass set to 25 u, melted the middle of the stack at 5000 K, held it at 3200 K for 4.5 ps, cooled it to 1400 K in 9 ps and then to 100 K, and relaxed it. r²SCAN at 500 eV (PAW, Γ point, dipole correction) then relaxed it for up to 12 steps, towards 0.12 eV/Å. Atoms tagged 0 stayed where the potentials put them, and those tagged 2 moved as one body. The undoped stacks' and crystalline oxides' values were calculated beforehand in the DFT code, with the same PAW files. A threshold shift is the vacuum step of a blank, which is the same stack with a layer of HfO₂, less this stack's. In trials with Tc alone, no chain of bonds joined the silica to the hafnia in 8 of 11 cells. The shift of such a cell is that of two separate faces with the oxide between them, and not of a bonded gate stack.", "check_against_measurements": "This method missed its check: for six elements, differences between mean shifts were 0.32 V off, where 0.25 was allowed and predicting no change gives 0.44. That supports a large change's direction, and not its size. The other quantities are unchecked. Measured with Al alone, in other stacks: +40 mV for each 10¹⁴/cm² (Suarez-Segovia et al., IEEE Electron Device Letters), and +0.12 V for 0.56 nm of its oxide (Zheng et al., IEEE Transactions on Electron Devices, 2022). No measured shift was compared for Tc.", "limits": "There is no silicon channel, gate metal or fixed charge, and the layer was put at the interface by hand. The potentials have no explicit long-range electrostatics. PET-MAD's energies favour large dipoles more than r²SCAN's do, so it probably exaggerates differences between layers. The slab's free faces can set its gap. The melt's height is fixed by an assumed volume for each oxide, which the added thickness mostly repeats.", "note": "This is one small glass. Its step scatters from glass to glass by 0.6 to 1.2 V, depending on the layer, so only the mean of many is a prediction. A state's shares are as the DFT code divides it among the atoms, and another division would give other shares.", "zero_of_the_shifts": "The blank only adds HfO₂ to HfO₂, which should shift nothing, yet its vacuum step lies 0.26 ± 0.05 V from that of the stack with no layer, for an unknown cause. So the zero of these shifts is unsure by about that much, and those from the blank were mostly more negative than the measured ones.", "r2SCAN": {"vacuum_step_hafnia_less_silica_eV": -1.046, "slab_gap_eV": 0.706, "highest_filled_state_shares": {"Si": 0.0, "O": 0.95, "Hf": 0.05, "Tc": 0.0, "Al": 0.0}, "lowest_empty_state_shares": {"Si": 0.01, "O": 0.49, "Hf": 0.0, "Tc": 0.49, "Al": 0.0}, "threshold_shift_V": -1.356, "largest_force_left_eV_per_angstrom": 0.063, "dopants": {"Al": {"effective_coordination_number": 3.79, "oxygen_bond_angstrom": 1.767, "share_of_its_oxygens_on_Si": 0.47, "share_of_its_oxygens_on_Hf": 0.33}, "Tc": {"effective_coordination_number": 3.89, "oxygen_bond_angstrom": 1.721, "share_of_its_oxygens_on_Si": 0.12, "share_of_its_oxygens_on_Hf": 0.35}}, "Si_O_Si_bridges": 44, "oxygens_on_one_Si": 8, "O_O_bonds": 0}, "structure_from_the_learned_potentials": {"cell_angstrom": [10.5, 10.5, 30.0], "elements": "Si O O O O O Si Si Si O O Si O O O O Si O Si O O Si Si O O O Si O O Si O O Si Si O Si O Si O O Si Si Si O O O O O Si O O O O O O O O O Si O O O Si O Si O Si O O O Si O Hf Hf Hf O O O O O O O O O O O O Hf Hf Hf O O Hf Hf Hf O Hf Hf O Hf Hf O O O O O Hf O O O Hf Hf O Hf O O O Hf O Hf O O O O O O O O Hf O O O O O O Hf Hf Hf O Hf O O O O Tc O O O O O Al Al Al O O O O Tc O O Al Tc O O O O O O O O Tc O", "tags": "1110001011101001010110000001010001111000110010010101001010110110100101012222112221122111111211222121212111221111211122122111122222122121222111221111111111111111111111111111", "positions_angstrom": [[9.402, 4.516, 11.001], [9.007, 5.29, 9.646], [4.904, 0.573, 9.924], [1.648, 9.165, 5.411], [3.771, 7.743, 5.033], [7.476, 1.032, 5.674], [3.161, 6.883, 13.836], [8.667, 5.42, 8.087], [3.839, 8.156, 11.259], [1.357, 2.373, 11.442], [5.396, 3.087, 11.072], [5.131, 8.196, 5.82], [9.62, 0.967, 12.382], [7.151, 5.95, 7.967], [3.136, 3.356, 6.976], [5.231, 8.912, 11.65], [9.757, 3.975, 6.064], [8.376, 4.765, 12.185], [4.71, 3.02, 6.948], [1.927, 0.259, 13.396], [1.852, 4.144, 9.274], [0.182, 9.459, 6.027], [2.316, 7.725, 5.729], [6.136, 0.165, 7.696], [9.752, 8.157, 5.689], [8.655, 4.036, 7.253], [6.038, 0.501, 6.136], [2.522, 9.06, 11.519], [9.465, 2.635, 5.259], [1.724, 3.992, 10.89], [4.958, 1.707, 6.01], [1.26, 6.576, 5.31], [10.224, 6.617, 5.874], [1.679, 9.279, 12.898], [3.86, 2.524, 13.157], [5.578, 2.093, 9.866], [9.662, 3.59, 17.565], [5.891, 5.716, 6.978], [1.317, 1.88, 8.278], [0.708, 3.971, 6.782], [6.345, 0.04, 9.269], [4.464, 3.704, 12.257], [0.189, 0.71, 8.436], [9.818, 6.382, 7.446], [7.895, 9.362, 12.285], [0.458, 9.828, 7.603], [9.933, 0.17, 5.311], [7.098, 1.448, 9.73], [9.016, 1.282, 6.027], [9.475, 2.929, 10.596], [6.062, 6.858, 5.804], [10.468, 0.51, 10.012], [9.345, 1.273, 7.648], [4.539, 5.926, 7.87], [3.741, 7.628, 9.728], [2.402, 7.455, 7.339], [6.973, 7.002, 11.426], [9.585, 5.311, 5.136], [10.317, 1.683, 11.125], [3.137, 4.361, 11.519], [4.741, 8.423, 7.391], [3.742, 6.926, 12.328], [9.285, 9.948, 12.866], [5.104, 2.772, 8.492], [6.801, 8.573, 11.331], [5.697, 9.625, 5.313], [1.774, 3.389, 7.847], [0.466, 4.877, 11.386], [5.662, 4.224, 6.378], [5.458, 4.792, 12.913], [3.788, 7.325, 8.146], [7.009, 9.184, 9.816], [4.308, 4.551, 24.527], [7.808, 9.804, 24.545], [6.057, 1.887, 23.431], [7.808, 0.772, 23.153], [2.649, 4.738, 20.988], [9.142, 10.094, 14.51], [6.059, 8.509, 24.915], [4.308, 3.298, 22.942], [7.811, 8.553, 22.96], [9.48, 9.903, 20.975], [5.699, 2.051, 17.74], [6.055, 5.698, 24.96], [6.054, 0.453, 24.966], [4.469, 7.187, 14.9], [4.424, 5.022, 18.956], [4.391, 3.503, 17.544], [4.412, 8.926, 20.86], [4.278, 3.575, 20.853], [5.987, 4.713, 21.024], [4.308, 0.771, 23.145], [2.593, 6.266, 19.593], [0.814, 3.597, 20.799], [4.307, 9.805, 24.542], [0.807, 0.772, 23.146], [0.807, 4.553, 24.533], [6.109, 6.346, 19.747], [4.31, 8.551, 22.959], [7.775, 3.599, 20.801], [7.806, 4.551, 24.531], [0.789, 2.14, 19.388], [2.557, 0.455, 24.963], [3.613, 2.596, 19.168], [2.49, 7.396, 21.252], [4.349, 7.543, 19.367], [2.559, 7.141, 23.44], [9.554, 3.259, 24.906], [0.858, 7.688, 19.231], [0.078, 9.019, 12.613], [2.501, 0.912, 19.656], [0.748, 8.851, 20.937], [9.56, 8.512, 24.916], [9.474, 6.209, 19.738], [2.512, 9.94, 21.065], [0.828, 5.166, 19.375], [7.808, 6.027, 23.147], [9.557, 1.89, 23.434], [2.559, 2.143, 21.332], [9.559, 7.142, 23.441], [2.559, 5.7, 24.96], [6.211, 9.857, 20.972], [7.838, 10.266, 19.16], [9.529, 4.639, 21.059], [5.298, 4.748, 15.944], [2.559, 3.26, 24.898], [0.803, 3.299, 22.949], [9.558, 0.454, 24.967], [2.558, 1.888, 23.429], [7.807, 3.299, 22.945], [7.759, 5.096, 19.303], [9.557, 5.7, 24.961], [0.809, 6.024, 23.146], [9.506, 6.424, 17.58], [0.808, 8.55, 22.959], [6.211, 0.946, 19.379], [0.807, 9.806, 24.541], [6.058, 7.142, 23.439], [6.056, 3.257, 24.9], [9.515, 0.955, 19.566], [5.952, 2.154, 21.081], [4.346, 0.026, 19.422], [4.309, 6.024, 23.142], [2.558, 8.512, 24.913], [8.512, 0.661, 15.846], [2.776, 3.663, 16.517], [2.573, 10.02, 17.389], [6.397, 7.062, 16.913], [8.234, 2.19, 15.234], [9.895, 7.302, 21.342], [7.823, 9.129, 20.708], [2.219, 1.932, 13.214], [6.931, 5.648, 12.496], [9.569, 2.129, 21.291], [2.622, 5.487, 14.293], [0.808, 10.107, 19.11], [7.052, 10.498, 16.319], [9.443, 4.962, 16.638], [7.911, 4.902, 15.909], [0.254, 5.056, 15.501], [1.853, 4.176, 15.131], [1.458, 8.755, 17.664], [7.815, 7.584, 19.784], [0.292, 8.797, 16.476], [2.169, 8.156, 13.991], [1.251, 2.898, 14.201], [5.798, 7.328, 21.398], [2.393, 7.299, 17.43], [7.937, 2.262, 19.342], [7.022, 6.533, 14.156], [5.912, 6.294, 15.491], [9.524, 0.804, 17.239]]}, "structure_after_r2SCAN": {"cell_angstrom": [10.5, 10.5, 30.0], "elements": "Si O O O O O Si Si Si O O Si O O O O Si O Si O O Si Si O O O Si O O Si O O Si Si O Si O Si O O Si Si Si O O O O O Si O O O O O O O O O Si O O O Si O Si O Si O O O Si O Hf Hf Hf O O O O O O O O O O O O Hf Hf Hf O O Hf Hf Hf O Hf Hf O Hf Hf O O O O O Hf O O O Hf Hf O Hf O O O Hf O Hf O O O O O O O O Hf O O O O O O Hf Hf Hf O Hf O O O O Tc O O O O O Al Al Al O O O O Tc O O Al Tc O O O O O O O O Tc O", "tags": "1110001011101001010110000001010001111000110010010101001010110110100101012222112221122111111211222121212111221111211122122111122222122121222111221111111111111111111111111111", "positions_angstrom": [[9.31, 4.525, 11.007], [8.972, 5.311, 9.651], [4.767, 0.549, 9.854], [1.648, 9.165, 5.411], [3.771, 7.743, 5.033], [7.476, 1.032, 5.674], [2.94, 6.91, 13.811], [8.667, 5.42, 8.087], [3.677, 8.17, 11.259], [1.236, 2.379, 11.44], [5.223, 3.015, 11.101], [5.131, 8.196, 5.82], [9.45, 0.979, 12.34], [7.151, 5.95, 7.967], [3.136, 3.356, 6.976], [5.064, 8.919, 11.688], [9.757, 3.975, 6.064], [8.255, 4.782, 12.166], [4.71, 3.02, 6.948], [1.743, 0.293, 13.378], [1.791, 4.143, 9.281], [0.182, 9.459, 6.027], [2.316, 7.725, 5.729], [6.136, 0.165, 7.696], [9.752, 8.157, 5.689], [8.655, 4.036, 7.253], [6.038, 0.501, 6.136], [2.346, 9.063, 11.509], [9.465, 2.635, 5.259], [1.618, 3.987, 10.892], [4.958, 1.707, 6.01], [1.26, 6.576, 5.31], [10.224, 6.617, 5.874], [1.493, 9.314, 12.882], [3.686, 2.523, 13.204], [5.467, 2.056, 9.88], [9.239, 3.713, 17.587], [5.891, 5.716, 6.978], [1.317, 1.88, 8.278], [0.708, 3.971, 6.782], [6.234, 0.013, 9.269], [4.321, 3.668, 12.285], [0.189, 0.71, 8.436], [9.818, 6.382, 7.446], [7.724, 9.348, 12.264], [0.458, 9.828, 7.603], [9.933, 0.17, 5.311], [6.98, 1.388, 9.822], [9.016, 1.282, 6.027], [9.372, 2.943, 10.583], [6.062, 6.858, 5.804], [10.418, 0.522, 10.007], [9.345, 1.273, 7.648], [4.539, 5.926, 7.87], [3.677, 7.639, 9.726], [2.402, 7.455, 7.339], [6.775, 6.976, 11.399], [9.585, 5.311, 5.136], [10.201, 1.688, 11.111], [3.019, 4.354, 11.544], [4.741, 8.423, 7.391], [3.546, 6.931, 12.315], [9.081, 9.985, 12.868], [5.104, 2.772, 8.492], [6.623, 8.552, 11.332], [5.697, 9.625, 5.313], [1.774, 3.389, 7.847], [0.371, 4.877, 11.4], [5.662, 4.224, 6.378], [5.328, 4.756, 12.924], [3.788, 7.325, 8.146], [6.829, 9.13, 9.811], [3.838, 4.759, 24.561], [7.338, 10.012, 24.579], [5.588, 2.095, 23.464], [7.338, 0.98, 23.186], [2.206, 4.937, 21.001], [8.822, 10.196, 14.493], [5.59, 8.717, 24.948], [3.839, 3.506, 22.976], [7.342, 8.761, 22.993], [9.016, 10.101, 21.026], [5.29, 2.173, 17.751], [5.586, 5.906, 24.993], [5.585, 0.661, 25.0], [4.277, 7.205, 14.85], [4.015, 5.2, 18.97], [4.025, 3.648, 17.588], [3.948, 9.122, 20.9], [3.825, 3.754, 20.892], [5.524, 4.908, 21.088], [3.838, 0.979, 23.179], [2.148, 6.458, 19.634], [0.358, 3.787, 20.834], [3.838, 10.013, 24.576], [0.338, 0.98, 23.179], [0.338, 4.761, 24.566], [5.641, 6.522, 19.816], [3.84, 8.759, 22.992], [7.31, 3.787, 20.844], [7.336, 4.759, 24.564], [0.324, 2.332, 19.418], [2.088, 0.663, 24.997], [3.182, 2.774, 19.187], [2.029, 7.594, 21.275], [3.895, 7.731, 19.395], [2.09, 7.349, 23.473], [9.084, 3.467, 24.939], [0.429, 7.876, 19.24], [-0.117, 9.054, 12.658], [2.046, 1.1, 19.674], [0.28, 9.039, 20.971], [9.091, 8.72, 24.949], [9.006, 6.382, 19.774], [2.037, 10.141, 21.086], [0.37, 5.348, 19.405], [7.339, 6.235, 23.181], [9.087, 2.098, 23.468], [2.1, 2.35, 21.35], [9.09, 7.35, 23.474], [2.09, 5.908, 24.994], [5.757, 10.048, 21.015], [7.388, 10.442, 19.198], [9.066, 4.836, 21.091], [5.06, 4.833, 15.957], [2.089, 3.468, 24.931], [0.333, 3.507, 22.982], [9.089, 0.662, 25.0], [2.088, 2.096, 23.462], [7.338, 3.507, 22.979], [7.291, 5.276, 19.336], [9.088, 5.908, 24.994], [0.34, 6.232, 23.18], [9.104, 6.521, 17.571], [0.338, 8.758, 22.992], [5.762, 1.111, 19.429], [0.338, 10.014, 24.575], [5.589, 7.35, 23.472], [5.587, 3.465, 24.933], [9.045, 1.149, 19.616], [5.495, 2.351, 21.116], [3.892, 0.207, 19.471], [3.839, 6.232, 23.175], [2.088, 8.72, 24.946], [8.043, 0.697, 15.814], [2.458, 3.754, 16.5], [2.087, 10.304, 17.45], [6.205, 7.185, 16.772], [7.62, 2.182, 15.176], [9.439, 7.494, 21.356], [7.365, 9.308, 20.771], [2.033, 1.969, 13.236], [6.783, 5.626, 12.467], [9.108, 2.335, 21.32], [2.373, 5.537, 14.289], [0.319, 10.288, 19.138], [6.65, 10.405, 16.284], [9.115, 5.068, 16.632], [7.625, 5.007, 15.794], [-0.016, 5.12, 15.557], [1.556, 4.239, 15.107], [1.024, 8.982, 17.706], [7.354, 7.766, 19.827], [-0.159, 9.005, 16.532], [1.984, 8.2, 13.978], [1.016, 2.961, 14.143], [5.328, 7.537, 21.436], [1.975, 7.551, 17.44], [7.479, 2.449, 19.381], [6.815, 6.58, 14.075], [5.722, 6.326, 15.424], [9.028, 0.953, 17.2]]}, "run_times": ["melt and quench of 2 cells with the learned potential PET-MAD, 64 runs (172 atoms): 3,551 to 6,414 s each on 4 vCPUs (AMD EPYC, Intel Xeon).", "r²SCAN relaxation, 128 runs (172 atoms): 168 to 1,793 s each on 16 vCPUs (AMD EPYC, Intel Xeon).", "HSE06 single point, 2 runs (172 atoms): 1,101 to 1,253 s each on 16 vCPUs (AMD EPYC, Intel Xeon)."]}